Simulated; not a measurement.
{"formula": "Ni6GeSi", "space_group": "P4/mmm", "property": "orbital make-up of the electronic states", "method": {"name": "r²SCAN, with Löwdin's projections of the states", "program": "our DFT code", "known_error": "In our tests on 61 crystals, our DFT code and VASP agreed within 0.05 eV on a centre and 1 point on a share nine times in ten, but another choice of orbitals often changes a share by 10 to 60% of itself, and typically moves a centre by 0.1 eV, or by 0.3 for an early metal's d and 0.7 for a metal's p."}, "notes": ["Our DFT code projects the states on free atoms' orbitals, made orthogonal by Löwdin's method, and our own script averages over energy, so counts and shares are approximate.", "A shell's centre is the mean energy of the middle 80% of its filled states, over all its element's atoms, and its marks are the means around their 10% and 90% points. Its count includes its share of the bonds, so a formally empty shell has one too.", "Energies are from the Fermi level, and states are counted down to −12 eV, or −17 for Ge 4s, Ge 4p and Si 3p. A shell may have gaps between its marks, so its centre is a mean and needn't be a level. Weight in a distant band can pull a mark far out, and the centre too.", "Densities of states are of both spins, and are converged to about 5%, except beside narrow peaks and in dips. Those at the Fermi level are averaged over about 0.1 eV, so beside a steep edge they take in its tail.", "The rest of the states lies in shells that aren't named, such as most elements' outer s, or in no orbital, as between the atoms. Most metals' empty p shells aren't projected on, so their neighbours' counts and shares take in part of that weight."], "structure": {"cell": {"a": 3.499, "c": 6.998}, "sites": [["Ni", "1a", 0, 0, 0], ["Ni", "1b", 0, 0, 0.5], ["Ni", "4i", 0, 0.5, 0.2567], ["Ge", "1c", 0.5, 0.5, 0], ["Si", "1d", 0.5, 0.5, 0.5]], "relaxed_in": "r²SCAN", "starting_structure": "a calculated one from the Materials Project"}, "values": {"filled_shells": {"Ni 3d": {"electrons_per_atom": 8.9, "centre_eV": -2.09, "lower_mark_eV": -4.2, "upper_mark_eV": -0.7}, "Ge 4s": {"electrons_per_atom": 1.5, "centre_eV": -9.81, "lower_mark_eV": -11.9, "upper_mark_eV": -3.2}, "Ge 4p": {"electrons_per_atom": 3.0, "centre_eV": -5.0, "lower_mark_eV": -7.5, "upper_mark_eV": -2.3}, "Si 3p": {"electrons_per_atom": 3.0, "centre_eV": -5.12, "lower_mark_eV": -7.5, "upper_mark_eV": -2.5}}, "states_at_the_fermi_level_per_eV_per_atom": 0.52, "mean_states_per_eV_per_atom_in_ranges_from_the_fermi_level": {"−1.5 to 0 eV": 1.94, "−0.3 to 0 eV": 0.97, "0 to 0.3 eV": 0.26, "0 to 1.5 eV": 0.43}, "shares_at_the_fermi_level_percent": {"Ni 3d": 97, "Ge 4p": 1, "Si 3p": 1, "the rest": 1}, "states_at_the_fermi_level_per_eV_per_atom_of_its_element": {"Ni 3d": 0.67, "Ge 4s": 0.0, "Ge 4p": 0.055, "Si 3p": 0.05}}, "ground_state": {"method": "r²SCAN", "program": "our DFT code", "energy_above_hull_meV_per_atom": 0, "magnetic_order": "none"}, "notes_on_the_results": {"notes": ["Within 1.5 eV of the Fermi level the density of states, per eV and atom and averaged over about 0.1 eV, is highest (3.43) at −1.20 eV. It stays above half of that from −1.68 to −0.73 eV, which reaches beyond those 1.5 eV. Within 1.5 eV of the Fermi level it is lowest (0.21) at +0.20 eV."]}, "run_times": {"this_property": ["Our DFT code, r²SCAN single point with density of states (8 atoms, 500 k-points, 3,610-point k-mesh for the density of states): 15 s on 16 vCPUs (AMD EPYC)."]}}